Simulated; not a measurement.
{"formula": "MgCu2Zn3", "space_group": "P6_3/mmc", "property": "Bader charges", "method": {"name": "r²SCAN, with Bader's analysis of the density", "program": "our DFT code", "known_error": "In our tests on over 100 crystals, our DFT code's and VASP's mean charges of an element differed by 0.01 e in the median, and by about 0.3 e at most, in perchlorates, where our DFT code's match a calculation with all the electrons."}, "notes": ["A Bader charge is not an oxidation state: in a salt it's usually smaller, and in an alloy it also counts how the atoms share the space.", "Our own script averages the atoms' charges, and gives any maximum of the density on a bond between two like atoms of a non-metal or metalloid to those atoms.", "Electrons between the atoms, as in an electride, count as an atom's unless the density has a maximum there."], "structure": {"cell": {"a": 4.242, "c": 10.756}, "sites": [["Mg", "2b", 0, 0, 0.25], ["Cu", "4f", "1/3", "2/3", 0.1276], ["Zn", "2a", 0, 0, 0], ["Zn", "4f", "1/3", "2/3", 0.6094]], "relaxed_in": "r²SCAN", "starting_structure": "a calculated one from the Alexandria database"}, "values": {"mean_charges_e": {"Mg": 1.6, "Cu": -0.57, "Zn": -0.15}, "mean_basin_volumes_Å3": {"Mg": 5.6, "Cu": 16.1, "Zn": 15.3}}, "ground_state": {"method": "r²SCAN", "program": "our DFT code", "energy_above_hull_meV_per_atom": 90, "magnetic_order": "none"}, "run_times": {"this_property": ["Our DFT code, r²SCAN single point with Bader charges (12 atoms, 720 k-points): 44 s on 4 vCPUs (Intel Xeon)."]}}